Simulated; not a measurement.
{"formula": "Mg3NiO4", "space_group": "Pm-3m", "property": "band gap and magnetic moments under pressure", "method": {"name": "r²SCAN+U (U = 2.4 eV on Ni), from cells of slightly less and more volume with the shape and atoms relaxed, at 0 K", "program": "dft", "known_error": "In our tests of r²SCAN on nine mostly stiff crystals without moments, the gap's dE/d ln V was on average 1.0 eV from the measured one and its dE/dP 7 meV per GPa, though a soft crystal's error per GPa can be many times that, and those tests say nothing of a magnet's slopes."}, "notes": ["The remaining notes are on the crystal's structure and ground state.", "In our tests on oxides of divalent Mn or Ni, the gap in r²SCAN with a U was mostly too narrow, by up to 1.8 eV.", "r²SCAN+U can choose the wrong magnetic order, or give one to a crystal that really has none."], "structure": {"cell": {"a": 4.201}, "sites": [["Mg", "3c", 0, 0.5, 0.5], ["Ni", "1a", 0, 0, 0], ["O", "1b", 0.5, 0.5, 0.5], ["O", "3d", 0.5, 0, 0]], "relaxed_in": "r²SCAN+U (U = 2.4 eV on Ni)", "starting_structure": "a calculated one from the Materials Project"}, "values": {"gap_slope_with_pressure_meV_per_GPa": 8.8, "gap_slope_with_log_volume_eV": -1.53, "least_direct_gap_slope_with_log_volume_eV": -1.94, "log_moment_slope_with_log_volume": 0.09, "hydrostatic_bulk_modulus_GPa": 174}, "ground_state": {"method": "r²SCAN+U", "program": "dft", "energy_above_hull_meV_per_atom": 0, "band_gap_eV": 3.9, "magnetic_order": "antiferromagnetic"}, "notes_on_the_results": {"notes": ["With 2% less and more volume (steps of 0.02 in ln V), and the shape and atoms relaxed, in the same magnetic order, the pressure changes by +3.64 and −3.34 GPa, which is a bulk modulus of 174 GPa.", "The r²SCAN+U gap changes by +29 meV when squeezed and by −32 meV when stretched, so dE/d ln V is −1.53 eV and dE/dP is 8.8 meV per GPa.", "The least direct gap changes by +37 meV when squeezed and by −40 meV when stretched, so its dE/d ln V is −1.94 eV and its dE/dP is 11.1 meV per GPa.", "The integral of the spin density's size, which is 0.23 μB per atom, changes by −0.18% when squeezed and by +0.16% when stretched, so d ln m/d ln V is 0.09."]}, "run_times": {"this_property": ["r²SCAN+U relaxation in a fixed cell, 3 runs (16 atoms, 7×7×7 k-mesh, spin-polarised, 1 step): 7 to 11 s each on 16 vCPUs (AMD EPYC), summing to 25 s.", "r²SCAN+U single point with band energies, 3 runs (16 atoms, 7×7×7 k-mesh, bands at 25 k-points, spin-polarised): 6 to 13 s each on 16 vCPUs (AMD EPYC), summing to 26 s.", "Together these used 14 vCPU-minutes."]}}